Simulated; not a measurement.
{"formula": "Sc4PtC2", "space_group": "Cmcm", "property": "magnetic ground state among collinear orders", "method": {"name": "r²SCAN", "program": "dft", "known_error": "On metals with no moment on V to Ni or in an f shell in our tests, it told rightly whether a magnet has a net moment or is an antiferromagnet in 4 of 7, gave moments to 7 of 18 that have no magnetic order, and made weak magnets' moments several times too large. Its competing phases and elements may have used any of our builds. Put on one zero, their energies agreed within 0.13 meV per atom in nine of ten, but about one magnetic run in fifty ended in another state."}, "notes": ["The moments are spins alone, and a site's is that within a sphere whose radius is about 0.4 of its atom's shortest bond.", "A label such as Sc1 counts that element's sites, in the structure's order.", "The values with spin–orbit coupling rest on a further run, with no atom moved and the spins started along c. All the others leave it out.", "The polarisation is averaged over about 0.1 eV."], "caution": "Some of these results are doubtful; see the notes after them.", "structure": {"cell": {"a": 3.419, "b": 11.176, "c": 11.826}, "sites": [["Sc", "4a", 0, 0, 0], ["Sc", "4c", 0, 0.433, 0.25], ["Sc", "8f", 0, 0.2644, 0.604], ["Pt", "4c", 0, 0.1153, 0.25], ["C", "8f", 0, 0.366, 0.0633]], "relaxed_in": "r²SCAN", "starting_structure": "a calculated one from the Alexandria database"}, "values": {"magnetic_order": "ferromagnetic", "kind_of_order_is_decided_in_this_method": false, "net_moment_μB_per_formula_unit": 1.45, "magnetisation_T": 0.15, "site_moments_μB": {"Sc1": 0.1, "Sc2": 0.17, "Sc3": 0.1}, "spin_polarisation_at_fermi_level_percent": 53, "with_spin_orbit": {"sizes_of_spin_moments_μB": {"Sc": 0.1}, "net_spin_moment_μB_per_formula_unit": 1.25}, "without_it_on_the_same_k_points": {"sizes_of_spin_moments_μB": {"Sc": 0.13}, "net_spin_moment_μB_per_formula_unit": 1.56}, "list_of_orders": [{"order": "parallel spins", "energy_meV_per_magnetic_atom": 0}, {"order": "spins opposed in half of the Sc2–Sc2 pairs at 6.12 Å", "energy_meV_per_magnetic_atom": 1.7}, {"order": "spins opposed in all of the Sc2–Sc2 pairs at 6.12 Å", "energy_meV_per_magnetic_atom": 2.6}, {"order": "parallel spins (0.1 μB on Sc)", "energy_meV_per_magnetic_atom": 2.9}]}, "ground_state": {"method": "r²SCAN", "program": "dft", "energy_above_hull_meV_per_atom": 69}, "notes_on_the_results": {"notes": ["By their coarse meshes of k-points, the list's energies can be several meV off.", "The magnetic order is undecided, since the lowest states are too close to rank with confidence. One of them has opposed spins and no net moment, and the values are for another. DFT often gives a metal weak moments that the real one lacks, so this one's may not be real.", "No state is clearly lower than this one, of those found from 12 collinear starts. The list's distances and energies, per Sc, are from rougher runs with fewer k-points, on the structure relaxed from parallel spins. With the two compared states relaxed and with the full k-points, the best other state lies 1.5 meV per Sc higher. The list leaves out the state without moments, which lies at +19.8. One rougher run, whose opposed spins are slight within the atomic spheres, ended 1.3 meV per Sc below parallel spins, and isn't counted among the other states."]}}